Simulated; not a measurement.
{"formula": "YScMg14", "space_group": "P4/mmm", "property": "optical response and colour of a metal", "method": {"name": "r²SCAN", "program": "dft", "known_error": "In our tests on 21 metals, its reflectance near 633 nm missed the measured one by 4 percentage points in the median, but by 19 to 28 in copper, TiN and AuAl₂, and in an earlier test by 38 in VN."}, "notes": ["The spectrum is that of independent particles, without local fields or spin–orbit coupling. The free electrons' damping isn't calculated, but taken as 0.1 eV. The transitions between bands are smeared by 0.1 eV, and their lifetimes, which would smooth peaks and dips, are left out.", "A reflectance is a flat surface's at normal incidence, and the colour is that of its mirror reflection in daylight. They and ε are means over polarisations. The film is free-standing and has that mean ε, and the sunlight is AM1.5G. The sphere is far smaller than the wavelength, and a value for a range is a mean over photon energy. The dip is the lowest clear local minimum from 390 to 750 nm, and its place is only rough.", "The lowest plasmon is taken as the first energy at which ε₁ rises through zero with an ε₂ under 2, or under 5 if that zero is sharp. The strongest peak of energy loss can lie far higher. Over 8 eV ε₁ often grazes zero, so the plasmon can be many eV wide, and another zero could have counted. Its energy hasn't been tested against measurement."], "structure": {"cell": {"a": 6.895, "c": 7.803}, "sites": [["Y", "1a", 0, 0, 0], ["Sc", "1c", 0.5, 0.5, 0], ["Mg", "1b", 0, 0, 0.5], ["Mg", "1d", 0.5, 0.5, 0.5], ["Mg", "2e", 0, 0.5, 0.5], ["Mg", "2f", 0, 0.5, 0], ["Mg", "8r", 0.2544, 0.2544, 0.2592]], "relaxed_in": "r²SCAN", "starting_structure": "a calculated one from the Alexandria database"}, "values": {"unscreened_plasma_energy_of_free_electrons_eV": 4.64, "least_unscreened_plasma_energy_over_polarisations_eV": 4.02, "polarisation_of_plasmon_and_onset": "across c", "lowest_plasmon_eV": 11.11, "interband_onset_eV": null, "reflectance_percent": {"450 nm": 71, "550 nm": 74, "633 nm": 77, "650 nm": 77}, "permittivity_at_633_nm": {"ε1": -21, "ε2": 18}, "dip_in_reflectance": {"wavelength_nm": 480, "reflectance_percent": 70}, "interband_ε2": {"0.5 eV": 79, "0.75 eV": 82, "1 eV": 72, "1.25 eV": 40, "1.5 eV": 33, "2 eV": 17, "3 eV": 8.8, "5 eV": 1.4}, "plasmonic_quality_−ε1/ε2_at_633_nm": 1.1, "colour_CIELAB": {"L*": 89, "a*": 2, "b*": 3, "C*": 4}, "sunlight_absorbed_by_an_opaque_piece_percent": 24, "daylight_through_a_10_nm_film_percent": 24, "width_of_hyperbolic_range_eV": 0.0, "absorption_of_a_small_sphere_in_water_um2_per_um3": {"400 to 700 nm": 13, "700 to 1350 nm": 2.8}, "mean_interband_ε2_from_800_to_2500_nm": 61}, "ground_state": {"method": "r²SCAN", "program": "dft", "energy_above_hull_meV_per_atom": 16, "magnetic_order": "none"}, "notes_on_the_results": {"notes": ["The free electrons' plasma energy is 4.64 eV (4.9 across c and 4.0 along c). The plasmon is given for light polarised across c, where the crystal conducts best. With the transitions between bands, the lowest plasmon lies at 11.11 eV, where that polarisation's ε₁ rises through zero and ε₂, with the free electrons' part, is 0.10.", "For light polarised across c, the ε₂ of the transitions between bands is already over 1 at 0.3 eV, the lowest energy that is looked at, so no onset is given. A clear window, in which it stays under 1 just above the plasmon, is looked for only where the plasmon lies under 5 eV.", "At 633 nm, depending on the polarisation, it reflects 75% across c and 82% along c, a contrast of 7 points.", "The absorption of a small sphere of it in water has no strong, clear peak between 0.5 and 5 eV, but rises to 249 μm² per μm³ by 5 eV. The sphere's plasmon needs ε₁ near −3.5 and a small ε₂.", "From 0.45 eV to 0.83 eV, ε₁ is negative for one polarisation and positive for another. But to count as hyperbolic it has to be larger in size than ε₂ in both, and no such range is 0.05 eV wide. Within that stretch it comes nearest at 0.60 eV, where ε is −38 + 79i across c and 18 + 112i along c."]}, "run_times": {"this_property": ["r²SCAN single point with independent-particle optics (16 atoms, 192 k-points, 48-point k-mesh for the optics, 197 bands, k·p interpolation between the k-points): 2.1 min on 4 vCPUs (AMD EPYC)."]}}